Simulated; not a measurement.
{"material": "amorphous Ti₅₆Al₄₄ oxide", "nominal_atomic_percent": {"Al": 15.83, "O": 64.03, "Ti": 20.14}, "how_its_cells_were_made": "The learned potential PET-MAD-S 1.6 cooled 6 melts of about 101 atoms (starting temperature 3100 to 3600 K) at 67 to 78 K/ps, with its pressure corrected to DFT's, to 45% of their starting temperature, and then to 300 K in a few ps. VASP, in r²SCAN+rVV10 without spin, then relaxed each glass's atoms and volume at 0 K. Springs kept the hot anions from pairing. So fast a quench leaves more disorder than a real glass has, and the composition may really crystallise or unmix.", "cell": "Number 3 of 6. One cell's values scatter about the glass's.", "atoms_in_the_cell": {"Al": 16, "O": 66, "Ti": 21}, "structure": {"method": "A learned potential's quench, last relaxed in r²SCAN+rVV10 by our DFT code.", "cubic_cell_side_angstrom": 10.428, "positions_angstrom": {"Al": [[8.95, 7.4, 2.35], [8.29, 7.97, 8.84], [9.88, 3.82, 4.64], [7.83, 0.97, 5.0], [5.57, 3.96, 7.46], [9.57, 5.45, 0.13], [6.97, 5.69, 9.66], [3.11, 5.29, 6.57], [4.28, 4.83, 3.61], [4.38, 4.39, 0.54], [3.86, 2.09, 9.3], [7.47, 4.93, 5.27], [5.32, 0.9, 6.93], [8.06, 0.28, 8.21], [3.82, 7.05, 10.25], [5.28, 7.13, 7.79]], "O": [[7.3, 6.64, 2.44], [8.94, 2.26, 4.52], [10.1, 2.98, 7.87], [1.94, 8.91, 7.7], [0.88, 0.75, 6.53], [0.46, 0.96, 3.41], [6.57, 8.84, 3.78], [3.89, 10.39, 6.4], [10.14, 8.23, 8.99], [5.25, 5.83, 10.25], [3.74, 8.99, 4.3], [6.66, 3.61, 6.16], [0.99, 3.05, 5.3], [2.1, 6.74, 6.24], [6.58, 0.78, 0.66], [3.09, 1.55, 4.31], [3.74, 4.51, 5.21], [9.03, 9.96, 5.16], [0.63, 4.38, 0.53], [4.75, 2.39, 7.72], [3.48, 8.38, 0.98], [7.83, 4.54, 0.47], [9.51, 7.66, 4.03], [8.41, 4.64, 3.75], [7.88, 0.56, 3.17], [0.45, 5.31, 4.26], [8.39, 6.72, 10.11], [0.14, 3.37, 2.82], [9.46, 1.13, 0.94], [4.39, 6.69, 3.25], [9.86, 0.31, 8.67], [2.06, 9.62, 2.51], [4.86, 0.27, 2.61], [6.17, 0.06, 8.2], [9.21, 8.9, 1.51], [2.25, 1.59, 8.46], [8.98, 4.44, 6.16], [7.91, 1.97, 9.1], [6.92, 6.93, 8.27], [4.63, 7.75, 6.32], [4.1, 0.43, 10.07], [5.17, 4.24, 2.12], [2.41, 1.67, 1.61], [2.93, 5.66, 0.77], [1.7, 6.9, 3.08], [6.07, 5.09, 4.11], [2.1, 4.3, 7.67], [5.37, 2.96, 10.22], [9.99, 6.16, 1.72], [1.24, 10.06, 10.31], [8.16, 8.99, 7.27], [2.62, 4.13, 2.9], [2.46, 6.66, 9.03], [3.12, 3.56, 9.97], [7.92, 9.54, 9.67], [6.0, 0.87, 5.26], [10.02, 7.24, 6.47], [0.13, 5.68, 8.97], [8.01, 1.39, 6.77], [7.03, 4.3, 8.48], [7.64, 2.82, 2.08], [7.29, 6.78, 5.42], [4.73, 8.2, 9.12], [4.62, 5.45, 7.57], [1.35, 8.9, 5.04], [6.11, 8.78, 0.98]], "Ti": [[1.87, 4.91, 9.62], [0.83, 7.21, 8.08], [8.58, 8.13, 5.72], [6.53, 10.06, 2.21], [7.13, 4.6, 2.45], [7.09, 2.51, 0.18], [4.37, 0.32, 4.36], [1.2, 0.07, 8.37], [0.7, 6.99, 4.82], [6.13, 7.12, 3.84], [9.68, 9.96, 0.15], [0.37, 0.0, 4.96], [3.03, 8.06, 2.74], [9.2, 1.84, 2.63], [1.87, 2.35, 3.19], [1.1, 5.09, 2.31], [5.67, 9.75, 9.9], [8.28, 3.17, 7.43], [3.13, 8.71, 6.14], [2.66, 10.37, 1.01], [1.21, 2.72, 7.05]]}}, "density": {"method": "The volume that VASP's r²SCAN+rVV10 gave after the learned potential's quench.", "known_error": "It was 4% from the measured density (root mean square) in 45 oxide glasses and dense films.", "g_per_cm3": 3.65}, "thermal_conductivity": {"method": "Calculated by the harmonic theory of Allen and Feldman, in r²SCAN+rVV10 without spin, by our plane-wave PAW DFT code. That relaxed the cell's atoms again at its volume, to 0.003 eV/Å, and found its force constants by perturbation theory, at 500 eV and Γ. They were interpolated to 4×4×4 wavevectors, with the long-ranged forces of the Born charges. A mode's diffusivity sums its couplings to the others by the heat flux, and we gave that sum's delta function a Gaussian's standard deviation of 1.3 meV, which is four spacings of the lower half of the modes. The modes have Bose–Einstein statistics, and the structure is frozen at every temperature. Anharmonicity, the long free paths of sound waves, any electrons' heat and a film's interfaces are left out.", "known_error": "It usually reads low, and it failed its check on films. For about 55 bulk oxide glasses at room temperature, it gave a median 0.8 of the measured value, and 0.65 to 1.1 for eight in ten. About a quarter of those were measured as diffusivities, which we multiplied by our own heat capacities. For 19 oxide and nitride films the median was 0.8 too, but that range was 0.5 to 1.6, and it predicted the changes between one laboratory's films no better than assuming none. In–Zn and In–Ga–Zn oxides read 0.45 to 0.75, and no oxide of Hf or Zr could be checked. Other temperatures are nearly unchecked, and the cold values can be much lower still, as Si₃N₄'s was at 100 K.", "at_300_k_w_per_m_k": 1.29, "along_x_y_and_z_at_300_k_w_per_m_k": [1.31, 1.25, 1.31], "by_temperature_w_per_m_k": {"100 K": 0.517, "150 K": 0.8, "200 K": 1.02, "250 K": 1.18, "300 K": 1.29, "400 K": 1.44, "500 K": 1.53, "600 K": 1.58}}, "dielectric_response": {"method": "Perturbation theory in r²SCAN+rVV10 by our DFT code, on a shifted 2×2×2 mesh, with the ions' part from the harmonic modes at Γ. One soft mode can dominate that part in a cell.", "known_error": "These weren't themselves checked against measurements. In 356 oxide cells both constants were a median 2% above those of a method in VASP, whose static constant erred by about 25% against measured oxides. That one was 1.6 to 1.8 times too high for five of nine films with much La or Zr, and only 0.4 to 0.6 of the four highest measured constants, those of Nb₂O₅, SrTa₂O₆, LaLuO₃ and a bismuth borate.", "electronic_dielectric_constant": 4.39, "static_dielectric_constant": 17.7, "mean_born_charges_e": {"Al": 3.16, "O": -2.3, "Ti": 4.82}}, "run_times": ["r²SCAN+rVV10 relaxation, perturbation theory with a field and Allen–Feldman sums in our DFT code (103 atoms): 451 s on 16 vCPUs (AMD EPYC)."]}